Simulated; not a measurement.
{"formula": "Pd5PtCu4", "space_group": "P4/mmm", "property": "relaxed structure and formation energy", "method": {"name": "r²SCAN", "program": "dft", "known_error": "On alloys and other crystals with few anions or none in our tests, it missed measured formation enthalpies by 0.05 eV per atom and volumes by 1.5% on average. Its competing phases and elements may have used any of our builds. Put on one zero, their energies agreed within 0.13 meV per atom in nine of ten, but about one magnetic run in fifty ended in another state."}, "notes": ["The values with spin–orbit coupling rest on a further run, with no atom moved and the spins started along c. All the others leave it out.", "The hull is built from a list of measured and predicted phases of these elements, in the same method. Most of those were relaxed by a learned potential and then loosely by DFT, which in a few left the potential's cell as it was.", "In our tests the cohesive energies of 22 transition metals missed by 0.4 eV per atom on average, and a compound carries its elements' errors in proportion.", "The states at the Fermi level are averaged over about 0.1 eV.", "A label such as Pd1 counts that element's sites, in the structure's order.", "The formation energy is relative to fcc Pd (ferromagnetic in r²SCAN, unlike the real metal; the moments lower that metal by about 10 meV per Pd atom), fcc Pt and fcc Cu.", "Our list of phases has no other structure of this formula, so none was compared."], "caution": "Some of these results are doubtful; see the notes after them.", "structure": {"cell": {"a": 2.758, "c": 17.905}, "sites": [["Pd", "1a", 0, 0, 0], ["Pd", "2g", 0, 0, 0.1945], ["Pd", "2g", 0, 0, 0.3886], ["Pt", "1d", 0.5, 0.5, 0.5], ["Cu", "2h", 0.5, 0.5, 0.0972], ["Cu", "2h", 0.5, 0.5, 0.2914]], "relaxed_in": "r²SCAN", "before_relaxation": {"source": "a calculated one from the Alexandria database", "space_group": "P4/mmm", "cell": {"a": 2.94, "c": 16.311}, "sites": [["Pd", "1a", 0, 0, 0], ["Pd", "2g", 0, 0, 0.194], ["Pd", "2g", 0, 0, 0.3877], ["Pt", "1d", 0.5, 0.5, 0.5], ["Cu", "2h", 0.5, 0.5, 0.097], ["Cu", "2h", 0.5, 0.5, 0.2907]]}}, "values": {"formation_energy_eV_per_atom": -0.094, "energy_above_hull_meV_per_atom": 21, "cohesive_energy_eV_per_atom": 4.27, "band_gap_eV": 0.0, "states_at_fermi_level_per_eV_per_atom": 0.79, "unenhanced_sommerfeld_coefficient_mJ_per_K2_per_mol_of_atoms": 1.87, "density_g_per_cm3": 11.96, "volume_Å3_per_atom": 13.62, "magnetic_order": "antiferromagnetic", "kind_of_order_is_decided_in_this_method": false, "net_moment_μB_per_formula_unit": 0.0, "formation_energy_with_spin_orbit_eV_per_atom": -0.096, "band_gap_with_spin_orbit_eV": 0.0, "states_at_fermi_level_with_spin_orbit_per_eV_per_atom": 0.85, "dimensions_of_bonding": 3, "is_polar": false, "nearest_neighbours_Å": {"Pd–Cu": 2.61, "Pt–Pt": 2.76}, "neighbours": {"Pd1": "8 Cu at 2.61 Å and 4 Pd at 2.76 Å [cuboctahedron]", "Pd2": "8 Cu at 2.61 Å and 4 Pd at 2.76 Å [cuboctahedron]", "Pd3": "4 Cu at 2.61 Å, 4 Pd at 2.76 Å and 4 Pt at 2.79 Å [cuboctahedron]", "Pt": "4 Pt at 2.76 Å and 8 Pd at 2.79 Å [cuboctahedron]", "Cu1": "8 Pd at 2.61 Å and 4 Cu at 2.76 Å [cuboctahedron]", "Cu2": "8 Pd at 2.61 Å and 4 Cu at 2.76 Å [cuboctahedron]"}, "shortest_distances_of_other_pairs_Å": {"Pt–Cu": 3.74}, "lowest_mixture_of_other_formulas": [{"formula": "PdCu", "space_group": "Pm-3m", "share_of_atoms": 0.6, "formation_energy_eV_per_atom": -0.124, "structure_is_from": "the Materials Project"}, {"formula": "Pd2PtCu", "space_group": "Cmmm", "share_of_atoms": 0.4, "formation_energy_eV_per_atom": -0.102, "structure_is_from": "Alexandria"}], "energy_above_that_mixture_meV_per_atom": 21}, "notes_on_the_results": {"notes": ["DFT reaches this structure both by itself and after a learned potential has taken the relaxation's first steps. No distortion of lower symmetry was looked for, except any that an order of spins or orbitals brings, so the crystal may be unstable against one.", "The magnetic order is undecided, since the lowest states are too close to rank with confidence. DFT often gives a metal weak moments that the real one lacks, so this one's may not be real.", "The moments vanish in a run with spin–orbit coupling, so the magnetic order that is given may exist only without it."]}, "run_times": {"relaxation_and_ground_state": ["The learned potential PET-MAD, first guess at the structure, which DFT may not use (10 atoms): 16 s on 4 vCPUs (AMD EPYC).", "r²SCAN single point, 12 runs: from 12 s (10 atoms, 64 k-points, spin-polarised) to 93 s (20 atoms, 121 k-points, spin-polarised, light settings) on 4 vCPUs (AMD EPYC), summing to 5.1 min.", "r²SCAN single point, 9 runs (spin-polarised): from 16 s (20 atoms, 144 k-points, light settings) to 52 s (20 atoms, 338 k-points) on 16 vCPUs, summing to 4.6 min.", "r²SCAN relaxation, 7 runs (spin-polarised): from 18 s (10 atoms, 507 k-points, 6 steps) to 94 s (20 atoms, 338 k-points, 5 steps) on 16 vCPUs (AMD EPYC), summing to 5.1 min.", "r²SCAN relaxation, 3 runs (10 atoms, 98 k-points, spin-polarised): from 18 s (2 steps) to 45 s (7 steps) on 4 vCPUs (AMD EPYC), summing to 1.7 min.", "r²SCAN single point (20 atoms, 128 k-points, spin-polarised, light settings): 4.5 min on 4 vCPUs (AMD EPYC).", "r²SCAN single point, 5 runs (20 atoms, spin-polarised, light settings): from 46 s to 84 s (both of those: 128 k-points) on 16 vCPUs (AMD EPYC), summing to 5.3 min.", "r²SCAN single point with band energies (20 atoms, 324 k-points, bands at 134 k-points, spin-polarised): 72 s on 16 vCPUs (AMD EPYC).", "r²SCAN single point with density of states (20 atoms, 121 k-points, 968-point k-mesh for the density of states, spin-polarised): 32 s on 16 vCPUs (AMD EPYC).", "r²SCAN+SOC single point with density of states, 2 runs (20 atoms, 121 k-points, 968-point k-mesh for the density of states): 3.4 to 3.7 min each on 16 vCPUs (AMD EPYC).", "r²SCAN+SOC single point with density of states (20 atoms, 121 k-points, 968-point k-mesh for the density of states): 38 min on 32 vCPUs (AMD EPYC).", "Together these used 27 vCPU-hours."]}}